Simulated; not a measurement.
{"formula": "LiSrC3O3N3", "space_group": "C2/c", "property": "band gap", "method": {"name": "HSE06, without phonons or spin–orbit coupling, but for the values that name the coupling", "program": "dft"}, "notes": ["HSE06's band edges were sought on its k-mesh, at points where the ground state's bands lie at or near their edges, and where its own levels pointed to a narrower gap. So a place that symmetry doesn't fix is usually taken from those bands, and is only rough.", "Coordinates of k are in the reciprocal axes of the conventional cell."], "structure": {"cell": {"a": 11.679, "b": 6.806, "c": 12.407, "beta": 102.87}, "sites": [["Li", "8f", 0.1471, 0.132, 0.0729], ["Sr", "8f", 0.1691, 0.1026, 0.3439], ["C", "8f", 0.0203, 0.2126, 0.6273], ["C", "8f", 0.0786, 0.4669, 0.1518], ["C", "8f", 0.1162, 0.4617, 0.9148], ["O", "8f", 0.042, 0.0277, 0.6392], ["O", "8f", 0.164, 0.3435, 0.1784], ["O", "8f", 0.2221, 0.4758, 0.4471], ["N", "8f", 0.0324, 0.4012, 0.381], ["N", "8f", 0.093, 0.2659, 0.915], ["N", "8f", 0.1082, 0.3414, 0.6582]], "relaxed_in": "r²SCAN", "starting_structure": "a measured one from the Crystallography Open Database"}, "values": {"band_gap_eV": 5.69, "gap_type": "direct", "valence_top_at": "near k = (0.01, 0.49, −0.01)", "conduction_bottom_at": "near k = (0.01, 0.49, −0.01)", "least_direct_gap_eV": 5.69, "band_gap_with_spin_orbit_eV": 5.69}, "ground_state": {"method": "r²SCAN", "program": "dft", "energy_above_hull_meV_per_atom": 0, "band_gap_eV": 4.73, "magnetic_order": "none"}, "notes_on_the_results": {"notes": ["The valence bands are as high at Γ, to within 0.01 eV.", "Spin–orbit coupling doesn't change the gap in r²SCAN on this structure, and so is taken not to change HSE06's."], "on_the_method": {"known_error": "In our tests on crystals other than halides to which it gave 4 to 6 eV, HSE06 missed 14 measured band gaps by 0.4 eV on average, nearly always too narrow, and 28 edges of absorption by as much, either way."}}, "run_times": {"this_property": ["HSE06 single point with band energies (44 atoms, 15 k-points, bands at 6 k-points): 50 s on 16 vCPUs (AMD EPYC).", "r²SCAN+SOC single point with band energies (44 atoms, 24 k-points, with a search for the band edges over many further k-points): 48 s on 16 vCPUs (AMD EPYC).", "Together these used 26 vCPU-minutes.", "Of these, the runs added for a study of the band edges with spin–orbit coupling (methods run: r²SCAN+SOC) used 13 vCPU-minutes.", "A calculation may also rest on runs that weren't added for it."]}}